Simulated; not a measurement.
{"formula": "CaZn2Si2O7·H2O", "space_group": "Aea2", "property": "vacancy", "of": {"defect": "H vacancy", "charge": 0}, "method": {"name": "r²SCAN supercell, relaxed in a fixed cell", "program": "dft", "known_error": "In 25 pure metals the vacancy's energy was 0.3 eV from the measured one on average and up to 1.1 eV off, and five vacancies other than O's in compounds with a gap were 0.2 to 1.1 eV too low; no alloy or metallic compound was checked, and of magnetic compounds only two oxides, whose O vacancies were 0.3 and 0.9 eV too high."}, "notes": ["It is in a supercell of 120 atoms that repeats every 10.6 Å.", "In the compound the chemical potential of H is at most its element's, and wherever it is lower, the vacancy costs less by as much.", "Only the neutral defect was calculated, though in a crystal with a gap a charged one may cost less.", "The remaining notes are on the crystal's structure and ground state.", "The gap in r²SCAN is typically 20 to 30% too narrow, by our tests."], "values": {"formation_energy_with_its_atom_put_in_its_element_eV": 3.15, "the_same_with_no_atom_moved_eV": 3.27, "element_as": "H₂ molecules", "change_of_net_moment_muB": 1.0}, "structure": {"cell": {"a": 12.492, "b": 6.292, "c": 8.537}, "sites": [["Ca", "4a", 0, 0, 0], ["Zn", "8b", 0.2472, 0.2421, 0.3824], ["H", "8b", 0.0469, 0.421, 0.8392], ["Si", "8b", 0.1183, 0.0038, 0.6227], ["O", "4a", 0, 0, 0.2684], ["O", "4a", 0, 0, 0.7133], ["O", "8b", 0.122, 0.3014, 0.0042], ["O", "8b", 0.128, 0.2243, 0.5272], ["O", "8b", 0.2069, 0.4936, 0.2628]], "relaxed_in": "r²SCAN", "starting_structure": "a measured one from the Crystallography Open Database"}, "ground_state": {"method": "r²SCAN", "program": "dft", "energy_above_hull_meV_per_atom": 2, "magnetic_order": "none"}, "notes_on_the_results": {"notes": ["Relaxing moves the nearest atom, O, by 0.50 Å outwards. The distances that shorten by 0.4 Å or more, to under 3.6 Å, are 1 O–Zn from 3.58 to 3.14 Å, 1 O–Zn from 3.68 to 3.25 Å, 1 O–O from 3.13 to 2.71 Å and 1 O–O from 3.66 to 3.12 Å.", "The crystal's gap in r²SCAN is 4.28 eV, and the vacancy leaves 1.0 empty states in it, about 1.0 eV above the valence band.", "A learned potential (PET-OMat) gave DFT its first guess, and found no other low minimum by pushing the atoms around this vacancy. From the undistorted crystal, DFT reached the same energy."]}, "run_times": {"this_property": ["The learned potential PET-OMat, relaxations of a supercell with a vacancy (119 atoms, 1 defect position): 5.8 min on 16 vCPUs (AMD EPYC).", "r²SCAN relaxation in a fixed cell, 5 runs (8 k-points): from 47 s (120 atoms, 5 steps) to 2.4 min (119 atoms, spin-polarised, 10 steps) on 16 vCPUs (AMD EPYC), summing to 7.9 min.", "r²SCAN single point, 6 runs (119 atoms, spin-polarised): from 61 s (8 k-points) to 2.0 min (16 k-points) on 16 vCPUs (AMD EPYC), summing to 8.4 min.", "r²SCAN single point, 2 runs (30 atoms): 11 s (32 k-points) and 26 s (64 k-points) on 4 vCPUs (AMD EPYC).", "Together these used 5.9 vCPU-hours.", "Its runs, timed or not, include those on the perfect crystal, but not any shared ones behind its element's energy."]}}